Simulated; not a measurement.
{"formula": "Mn5Pd6Zn", "space_group": "Immm", "property": "electric field gradients and quadrupole couplings", "method": {"name": "r²SCAN", "program": "our DFT code", "known_error": "In our tests on 74 crystals, none a known magnet or with a U, 83 quadrupole couplings lay typically 10% from the measured ones, but small ones can be far off, and in four salts with nearly degenerate d orbitals Fe's Mössbauer splittings were mostly 1.6 to 3 times too large."}, "notes": ["The gradients are for atoms at rest. Vzz is the tensor's principal value of largest size. A coupling is the size of eQVzz/h, for the isotope's tabulated quadrupole moment Q (Stone, IAEA, INDC(NDS)-0833, 2021). A site's number counts its element's sites in the structure's order.", "The gradients are those of the magnetic state, whose order, uneven filling of the orbitals or slight distortion can give a site a gradient or an asymmetry that the structure's symmetry forbids. Where it makes a site's atoms differ, the largest is given. An NQR line leaves out the hyperfine field of that order, which would split it.", "The remaining notes are on the crystal's structure and ground state.", "r²SCAN can give a metal moments that are too large, or that the real one lacks, and can choose the wrong order.", "r²SCAN's large moments on Mn made several metals' volumes over 5% too large in our tests."], "caution": "Some of these results are doubtful; see the notes after them.", "structure": {"cell": {"a": 4.046, "b": 7.132, "c": 12.141}, "sites": [["Mn", "2a", 0, 0, 0], ["Mn", "4i", 0, 0, 0.3291], ["Mn", "4j", 0.5, 0, 0.164], ["Pd", "4h", 0, 0.2433, 0.5], ["Pd", "8l", 0, 0.2535, 0.1661], ["Zn", "2d", 0.5, 0, 0.5]], "relaxed_in": "r²SCAN", "starting_structure": "a calculated one from the Alexandria database"}, "values": {"sites": {"Mn1": {"Vzz_1e21_V_per_m2": -1.06, "asymmetry": 0.04, "Vzz_axis": "along b", "isotope": "55Mn", "quadrupole_coupling_size_MHz": 8.44, "highest_NQR_line_MHz": 2.53}, "Mn2": {"Vzz_1e21_V_per_m2": -1.79, "asymmetry": 0.03, "Vzz_axis": "along b", "isotope": "55Mn", "quadrupole_coupling_size_MHz": 14.3, "highest_NQR_line_MHz": 4.28}, "Mn3": {"Vzz_1e21_V_per_m2": -1.52, "asymmetry": 0.04, "Vzz_axis": "along b", "isotope": "55Mn", "quadrupole_coupling_size_MHz": 12.1, "highest_NQR_line_MHz": 3.63}, "Pd1": {"Vzz_1e21_V_per_m2": 4.6, "asymmetry": 0.01, "isotope": "105Pd", "quadrupole_coupling_size_MHz": 73.5, "highest_NQR_line_MHz": 22.0}, "Pd2": {"Vzz_1e21_V_per_m2": 4.67, "asymmetry": 0.01, "isotope": "105Pd", "quadrupole_coupling_size_MHz": 74.6, "highest_NQR_line_MHz": 22.4}, "Zn": {"Vzz_1e21_V_per_m2": -0.93, "asymmetry": 0.15, "isotope": "67Zn", "quadrupole_coupling_size_MHz": 2.74, "highest_NQR_line_MHz": 0.817}}}, "ground_state": {"method": "r²SCAN", "program": "our DFT code", "energy_above_hull_meV_per_atom": 5, "magnetic_order": "antiferromagnetic"}, "notes_on_the_results": {"notes": ["By Löwdin's projections, Mn1's d orbitals hold 5.44 electrons, and dxy + dx²−y² − (dxz + dyz)/2 − dz² is −0.01, with z along the axis of Vzz; Mn2's d orbitals hold 5.45 electrons, and dxy + dx²−y² − (dxz + dyz)/2 − dz² is −0.02, with z along the axis of Vzz; Mn3's d orbitals hold 5.43 electrons, and dxy + dx²−y² − (dxz + dyz)/2 − dz² is −0.02, with z along the axis of Vzz. These counts move charge from anions to cations, so they compare only between sites with like neighbours, and to about 0.03 electron. A positive imbalance makes Vzz more positive, but uneven p orbitals, which aren't counted, often outweigh it.", "The gradient at Pd1 and Pd2 is what is left of large parts that cancel. In our repeats of gradients over 0.3 × 10²¹ V/m² that passed our other checks, our DFT code's and VASP's sizes differed by over a quarter at 3 of 36 sites of Pd and 12 of 55 of Pt.", "At Pd1, Pd2 and Zn, a coarser mesh of k-points may change the gradient by up to a quarter, or by 0.04 × 10²¹ V/m² where it is small."]}, "run_times": {"this_property": ["Our DFT code, r²SCAN single point with electric field gradients, 2 runs (24 atoms, spin-polarised): 72 s (240 k-points) and 2.1 min (560 k-points) on 16 vCPUs (Intel Xeon).", "Our DFT code, r²SCAN single point (24 atoms, 240 k-points, spin-polarised): 1.7 min on 16 vCPUs (Intel Xeon).", "Together these used 81 vCPU-minutes."]}}